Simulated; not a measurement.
{"material": "amorphous Sr₀.₈B₀.₂O₁.₁ on GaN", "family": "amorphous insulators on GaN and silicon carbide", "design": {"channel": "GaN", "host": "Sr", "guest": "B", "share": 0.2, "nitrogen": 0}, "what": "one periodic stack of amorphous Sr₀.₈B₀.₂O₁.₁ and GaN(0001), with two interfaces", "formula": "Ga120Sr40B10H18N120O64", "method": "Quenched from the melt with the learned potential PET-MAD, and partly relaxed in r²SCAN with the channel's inner planes held. The barriers use this stack's line-up, HSE06 edges for the channel, and dielectric-dependent PBE0 edges for the vibrating glass. The channel is two mirrored halves, whose backs are capped with hydrogen and face each other across a gap.", "check_against_measurements": {"summary": "Barriers for holes were compared with 18 photoemission values from three groups, mostly of simple oxides on GaN. A change of insulator within one group's values was 0.63 eV off, against 1.03 eV for predicting no change, but among the metal oxides alone it was hardly better than predicting no change. Barriers for electrons failed the same check (1.6 eV off, no better than no change), and oxynitrides, the interface's own dipole and the other properties are unchecked.", "properties": {"barrier for holes": {"bar": "missed, with an error in a change of 0.63 eV, where 0.5 was allowed and predicting no change gives 1.03", "least_change_taken_as_resolved": "0.65 eV"}}, "failed": {"barrier for electrons": "an error in a change of 1.63 eV, against a bar of 0.50 and 1.60 for predicting no change"}}, "known_limit": "Against 12 measured cases on GaN and SiC, ten of this method's conduction edges were within about 0.8 eV, as often high as low. MgO's was about 3 eV too low, and that of an oxide of Al and Ti 1.5 eV too high. So a change in the barrier for electrons between insulators was no better than predicting none.", "caveats": ["By our own rule, a cell is partly crystallised if its cations' strongest Bragg peak is over half a perfect crystal's. Glassy ones have 0.15 to 0.4 of it, and some lie between.", "The hybrid's gaps of these glasses can miss those of real films by about 2 eV either way. Silica's is 9.9 eV against a measured 8.9 (Afanas'ev and Stesmans, 2000), and MgO's barriers on GaN are 2.3 eV for holes and 0.1 for electrons, against a measured 1.2 and 2.8 (Supardan and colleagues, 2019)."], "quench_ps": 13.8, "partly_crystallised": false, "strongest_bragg_peak_of_the_cations": 0.231, "barriers_ev": {"electrons": 1.104, "holes": 0.86}, "r2scan_gap_at_one_k_point_ev": 2.254, "largest_force_left_ev_angstrom": 0.585, "structure_from_learned_potential": {"lattice_angstrom": [[9.567, 5.524, 0.0], [-9.567, 5.524, 0.0], [0.0, 0.0, 49.126]], "sites_fractional": [["Ga", 0.0078, 0.5003, 0.5617], ["Ga", 0.1641, 0.8287, 0.5737], ["Ga", 0.0126, 0.0064, 0.5743], ["Ga", 0.1696, 0.3521, 0.5672], ["Ga", 0.3161, 0.6432, 0.5687], ["Ga", 0.3395, 0.1779, 0.5752], ["Ga", 0.5009, 0.5028, 0.5699], ["Ga", 0.6727, 0.8287, 0.5712], ["Ga", 0.4949, 0.9914, 0.5751], ["Ga", 0.6719, 0.3344, 0.5737], ["Ga", 0.8353, 0.671, 0.5697], ["Ga", 0.8399, 0.1637, 0.5731], ["N", 0.1694, 0.6712, 0.5554], ["N", 0.332, 0.0025, 0.5611], ["N", 0.1731, 0.1797, 0.5597], ["N", 0.3397, 0.499, 0.5536], ["N", 0.4954, 0.8215, 0.5611], ["N", 0.5076, 0.3362, 0.559], ["N", 0.6693, 0.6654, 0.5566], ["N", 0.8383, 0.9975, 0.5592], ["N", 0.6673, 0.1617, 0.5608], ["N", 0.8386, 0.5026, 0.5585], ["N", 0.0037, 0.8363, 0.5586], ["N", 0.9946, 0.328, 0.5554], ["Ga", 0.1691, 0.6703, 0.5163], ["Ga", 0.3335, 0.001, 0.5202], ["Ga", 0.1681, 0.1674, 0.5193], ["Ga", 0.3347, 0.5001, 0.5157], ["Ga", 0.5001, 0.8326, 0.5195], ["Ga", 0.5002, 0.3328, 0.5192], ["Ga", 0.6664, 0.6667, 0.5177], ["Ga", 0.8348, 0.9996, 0.5192], ["Ga", 0.6664, 0.1656, 0.52], ["Ga", 0.8309, 0.4999, 0.5177], ["Ga", 0.0013, 0.8346, 0.519], ["Ga", 0.9986, 0.3299, 0.5162], ["N", 0.0, 0.5, 0.5052], ["N", 0.1667, 0.8333, 0.5052], ["N", 0.0, 0.0, 0.5052], ["N", 0.1667, 0.3333, 0.5052], ["N", 0.3333, 0.6667, 0.5052], ["N", 0.3333, 0.1667, 0.5052], ["N", 0.5, 0.5, 0.5052], ["N", 0.6667, 0.8333, 0.5052], ["N", 0.5, 0.0, 0.5052], ["N", 0.6667, 0.3333, 0.5052], ["N", 0.8333, 0.6667, 0.5052], ["N", 0.8333, 0.1667, 0.5052], ["Ga", 0.0, 0.5, 0.4654], ["Ga", 0.1667, 0.8333, 0.4654], ["Ga", 0.0, 0.0, 0.4654], ["Ga", 0.1667, 0.3333, 0.4654], ["Ga", 0.3333, 0.6667, 0.4654], ["Ga", 0.3333, 0.1667, 0.4654], ["Ga", 0.5, 0.5, 0.4654], ["Ga", 0.6667, 0.8333, 0.4654], ["Ga", 0.5, 0.0, 0.4654], ["Ga", 0.6667, 0.3333, 0.4654], ["Ga", 0.8333, 0.6667, 0.4654], ["Ga", 0.8333, 0.1667, 0.4654], ["N", 0.1667, 0.6667, 0.4524], ["N", 0.3333, 1.0, 0.4524], ["N", 0.1667, 0.1667, 0.4524], ["N", 0.3333, 0.5, 0.4524], ["N", 0.5, 0.8333, 0.4524], ["N", 0.5, 0.3333, 0.4524], ["N", 0.6667, 0.6667, 0.4524], ["N", 0.8333, 1.0, 0.4524], ["N", 0.6667, 0.1667, 0.4524], ["N", 0.8333, 0.5, 0.4524], ["N", 0.0, 0.8333, 0.4524], ["N", 1.0, 0.3333, 0.4524], ["Ga", 0.1667, 0.6667, 0.4125], ["Ga", 0.3333, 1.0, 0.4125], ["Ga", 0.1667, 0.1667, 0.4125], ["Ga", 0.3333, 0.5, 0.4125], ["Ga", 0.5, 0.8333, 0.4125], ["Ga", 0.5, 0.3333, 0.4125], ["Ga", 0.6667, 0.6667, 0.4125], ["Ga", 0.8333, 1.0, 0.4125], ["Ga", 0.6667, 0.1667, 0.4125], ["Ga", 0.8333, 0.5, 0.4125], ["Ga", 0.0, 0.8333, 0.4125], ["Ga", 1.0, 0.3333, 0.4125], ["N", 0.0, 0.5, 0.3995], ["N", 0.1667, 0.8333, 0.3995], ["N", 0.0, 0.0, 0.3995], ["N", 0.1667, 0.3333, 0.3995], ["N", 0.3333, 0.6667, 0.3995], ["N", 0.3333, 0.1667, 0.3995], ["N", 0.5, 0.5, 0.3995], ["N", 0.6667, 0.8333, 0.3995], ["N", 0.5, 0.0, 0.3995], ["N", 0.6667, 0.3333, 0.3995], ["N", 0.8333, 0.6667, 0.3995], ["N", 0.8333, 0.1667, 0.3995], ["Ga", 0.0, 0.5, 0.3597], ["Ga", 0.1667, 0.8333, 0.3597], ["Ga", 0.0, 0.0, 0.3597], ["Ga", 0.1667, 0.3333, 0.3597], ["Ga", 0.3333, 0.6667, 0.3597], ["Ga", 0.3333, 0.1667, 0.3597], ["Ga", 0.5, 0.5, 0.3597], ["Ga", 0.6667, 0.8333, 0.3597], ["Ga", 0.5, 0.0, 0.3597], ["Ga", 0.6667, 0.3333, 0.3597], ["Ga", 0.8333, 0.6667, 0.3597], ["Ga", 0.8333, 0.1667, 0.3597], ["N", 0.1667, 0.6667, 0.3466], ["N", 0.3333, 1.0, 0.3466], ["N", 0.1667, 0.1667, 0.3466], ["N", 0.3333, 0.5, 0.3466], ["N", 0.5, 0.8333, 0.3466], ["N", 0.5, 0.3333, 0.3466], ["N", 0.6667, 0.6667, 0.3466], ["N", 0.8333, 1.0, 0.3466], ["N", 0.6667, 0.1667, 0.3466], ["N", 0.8333, 0.5, 0.3466], ["N", 0.0, 0.8333, 0.3466], ["N", 1.0, 0.3333, 0.3466], ["H", 0.3333, 1.0, 0.3259], ["H", 0.1667, 0.1667, 0.3259], ["H", 0.3333, 0.5, 0.3259], ["H", 0.5, 0.8333, 0.3259], ["H", 0.6667, 0.6667, 0.3259], ["H", 0.6667, 0.1667, 0.3259], ["H", 0.8333, 0.5, 0.3259], ["H", 0.0, 0.8333, 0.3259], ["H", 1.0, 0.3333, 0.3259], ["Ga", 0.001, 0.5062, 0.9989], ["Ga", 0.1699, 0.8356, 0.0089], ["Ga", 0.0062, 0.9976, 0.9979], ["Ga", 0.1605, 0.3333, 0.0003], ["Ga", 0.332, 0.6633, 0.0009], ["Ga", 0.3308, 0.1746, 0.9973], ["Ga", 0.496, 0.495, 0.0101], ["Ga", 0.6563, 0.8221, 0.9979], ["Ga", 0.4943, 0.996, 0.9967], ["Ga", 0.666, 0.3337, 0.9988], ["Ga", 0.8313, 0.6644, 0.9991], ["Ga", 0.8296, 0.1538, 0.9983], ["N", 0.1692, 0.6671, 0.0144], ["N", 0.334, 0.0078, 0.0126], ["N", 0.1642, 0.1689, 0.0127], ["N", 0.329, 0.4967, 0.0145], ["N", 0.4962, 0.832, 0.0125], ["N", 0.4994, 0.3294, 0.0144], ["N", 0.6643, 0.6631, 0.014], ["N", 0.8311, 0.9871, 0.0117], ["N", 0.6632, 0.1619, 0.0113], ["N", 0.8318, 0.4998, 0.0131], ["N", 0.999, 0.8298, 0.0138], ["N", 0.9934, 0.3323, 0.0122], ["Ga", 0.1663, 0.6644, 0.0541], ["Ga", 0.3369, 0.004, 0.0531], ["Ga", 0.1663, 0.1667, 0.0522], ["Ga", 0.3303, 0.4993, 0.0544], ["Ga", 0.5005, 0.8342, 0.0522], ["Ga", 0.5004, 0.33, 0.054], ["Ga", 0.6692, 0.6694, 0.0538], ["Ga", 0.8333, 0.9984, 0.0517], ["Ga", 0.6668, 0.1659, 0.0515], ["Ga", 0.833, 0.4998, 0.0523], ["Ga", 0.9978, 0.8334, 0.0536], ["Ga", 0.998, 0.3326, 0.0521], ["N", 0.0, 0.5, 0.0659], ["N", 0.1667, 0.8333, 0.0659], ["N", 0.0, 0.0, 0.0659], ["N", 0.1667, 0.3333, 0.0659], ["N", 0.3333, 0.6667, 0.0659], ["N", 0.3333, 0.1667, 0.0659], ["N", 0.5, 0.5, 0.0659], ["N", 0.6667, 0.8333, 0.0659], ["N", 0.5, 0.0, 0.0659], ["N", 0.6667, 0.3333, 0.0659], ["N", 0.8333, 0.6667, 0.0659], ["N", 0.8333, 0.1667, 0.0659], ["Ga", 0.0, 0.5, 0.1057], ["Ga", 0.1667, 0.8333, 0.1057], ["Ga", 0.0, 0.0, 0.1057], ["Ga", 0.1667, 0.3333, 0.1057], ["Ga", 0.3333, 0.6667, 0.1057], ["Ga", 0.3333, 0.1667, 0.1057], ["Ga", 0.5, 0.5, 0.1057], ["Ga", 0.6667, 0.8333, 0.1057], ["Ga", 0.5, 0.0, 0.1057], ["Ga", 0.6667, 0.3333, 0.1057], ["Ga", 0.8333, 0.6667, 0.1057], ["Ga", 0.8333, 0.1667, 0.1057], ["N", 0.1667, 0.6667, 0.1188], ["N", 0.3333, 1.0, 0.1188], ["N", 0.1667, 0.1667, 0.1188], ["N", 0.3333, 0.5, 0.1188], ["N", 0.5, 0.8333, 0.1188], ["N", 0.5, 0.3333, 0.1188], ["N", 0.6667, 0.6667, 0.1188], ["N", 0.8333, 1.0, 0.1188], ["N", 0.6667, 0.1667, 0.1188], ["N", 0.8333, 0.5, 0.1188], ["N", 0.0, 0.8333, 0.1188], ["N", 1.0, 0.3333, 0.1188], ["Ga", 0.1667, 0.6667, 0.1586], ["Ga", 0.3333, 1.0, 0.1586], ["Ga", 0.1667, 0.1667, 0.1586], ["Ga", 0.3333, 0.5, 0.1586], ["Ga", 0.5, 0.8333, 0.1586], ["Ga", 0.5, 0.3333, 0.1586], ["Ga", 0.6667, 0.6667, 0.1586], ["Ga", 0.8333, 1.0, 0.1586], ["Ga", 0.6667, 0.1667, 0.1586], ["Ga", 0.8333, 0.5, 0.1586], ["Ga", 0.0, 0.8333, 0.1586], ["Ga", 1.0, 0.3333, 0.1586], ["N", 0.0, 0.5, 0.1716], ["N", 0.1667, 0.8333, 0.1716], ["N", 0.0, 0.0, 0.1716], ["N", 0.1667, 0.3333, 0.1716], ["N", 0.3333, 0.6667, 0.1716], ["N", 0.3333, 0.1667, 0.1716], ["N", 0.5, 0.5, 0.1716], ["N", 0.6667, 0.8333, 0.1716], ["N", 0.5, 0.0, 0.1716], ["N", 0.6667, 0.3333, 0.1716], ["N", 0.8333, 0.6667, 0.1716], ["N", 0.8333, 0.1667, 0.1716], ["Ga", 0.0, 0.5, 0.2115], ["Ga", 0.1667, 0.8333, 0.2115], ["Ga", 0.0, 0.0, 0.2115], ["Ga", 0.1667, 0.3333, 0.2115], ["Ga", 0.3333, 0.6667, 0.2115], ["Ga", 0.3333, 0.1667, 0.2115], ["Ga", 0.5, 0.5, 0.2115], ["Ga", 0.6667, 0.8333, 0.2115], ["Ga", 0.5, 0.0, 0.2115], ["Ga", 0.6667, 0.3333, 0.2115], ["Ga", 0.8333, 0.6667, 0.2115], ["Ga", 0.8333, 0.1667, 0.2115], ["N", 0.1667, 0.6667, 0.2245], ["N", 0.3333, 1.0, 0.2245], ["N", 0.1667, 0.1667, 0.2245], ["N", 0.3333, 0.5, 0.2245], ["N", 0.5, 0.8333, 0.2245], ["N", 0.5, 0.3333, 0.2245], ["N", 0.6667, 0.6667, 0.2245], ["N", 0.8333, 1.0, 0.2245], ["N", 0.6667, 0.1667, 0.2245], ["N", 0.8333, 0.5, 0.2245], ["N", 0.0, 0.8333, 0.2245], ["N", 1.0, 0.3333, 0.2245], ["H", 0.3333, 1.0, 0.2453], ["H", 0.1667, 0.1667, 0.2453], ["H", 0.3333, 0.5, 0.2453], ["H", 0.5, 0.8333, 0.2453], ["H", 0.6667, 0.6667, 0.2453], ["H", 0.6667, 0.1667, 0.2453], ["H", 0.8333, 0.5, 0.2453], ["H", 0.0, 0.8333, 0.2453], ["H", 1.0, 0.3333, 0.2453], ["O", 0.9779, 0.0176, 0.8991], ["O", 0.3682, 0.7489, 0.8796], ["B", 0.0178, 0.1101, 0.8773], ["O", 0.8325, 0.1279, 0.9619], ["O", 0.1326, 0.2186, 0.74], ["Sr", 0.2726, 0.0578, 0.7268], ["O", 0.1709, 0.3695, 0.9629], ["Sr", 0.6045, 0.8216, 0.7578], ["Sr", 0.9339, 0.4394, 0.7472], ["O", 0.4104, 0.0643, 0.884], ["O", 0.0953, 0.0143, 0.7644], ["O", 0.1621, 0.8055, 0.7324], ["O", 0.4386, 0.6975, 0.7901], ["O", 0.7021, 0.8113, 0.6095], ["B", 0.747, 0.7249, 0.6214], ["O", 0.6134, 0.9039, 0.889], ["O", 0.7083, 0.3643, 0.6103], ["O", 0.694, 0.9991, 0.6719], ["O", 0.7278, 0.1619, 0.734], ["Sr", 0.6769, 0.2883, 0.6976], ["Sr", 0.0445, 0.7595, 0.9443], ["O", 0.7804, 0.261, 0.8282], ["Sr", 0.6631, 0.145, 0.8687], ["O", 0.8085, 0.8492, 0.7141], ["O", 0.3088, 0.6215, 0.9642], ["Sr", 0.2505, 0.6933, 0.7042], ["B", 0.508, 0.796, 0.8739], ["O", 0.5326, 0.2007, 0.7389], ["Sr", 0.0169, 0.2932, 0.8311], ["Sr", 0.3027, 0.643, 0.8309], ["O", 0.6495, 0.6025, 0.9005], ["Sr", 0.4092, 0.4721, 0.8799], ["Sr", 0.0755, 0.4794, 0.8943], ["O", 0.8224, 0.6824, 0.8397], ["O", 0.1907, 0.4983, 0.5966], ["B", 0.554, 0.9674, 0.6735], ["O", 0.0796, 0.1744, 0.671], ["Sr", 0.9209, 0.7281, 0.6835], ["O", 0.019, 0.5497, 0.9632], ["O", 0.031, 0.6821, 0.9], ["Sr", 0.587, 0.7128, 0.6886], ["Sr", 0.923, 0.7787, 0.7466], ["Sr", 0.484, 0.1643, 0.9344], ["O", 0.0543, 0.6056, 0.6704], ["O", 0.6142, 0.7734, 0.9619], ["Sr", 0.1742, 0.1997, 0.9304], ["Sr", 0.256, 0.3864, 0.6997], ["O", 0.4768, 0.262, 0.8543], ["B", 0.257, 0.4966, 0.9505], ["B", 0.9899, 0.4661, 0.6792], ["O", 0.3746, 0.2496, 0.8986], ["O", 0.4874, 0.9671, 0.612], ["Sr", 0.293, 0.2304, 0.8205], ["Sr", 0.5927, 0.6058, 0.8145], ["Sr", 0.9452, 0.5626, 0.8146], ["Sr", 0.2786, 0.9877, 0.6343], ["O", 0.7799, 0.4569, 0.7771], ["Sr", 0.5517, 0.428, 0.6344], ["Sr", 0.4347, 0.7093, 0.6281], ["Sr", 0.2836, 0.4648, 0.7724], ["Sr", 0.8928, 0.0048, 0.6394], ["B", 0.1053, 0.145, 0.7646], ["Sr", 0.2184, 0.322, 0.6279], ["Sr", 0.6162, 0.4763, 0.7507], ["O", 0.7954, 0.3254, 0.8988], ["O", 0.9965, 0.0565, 0.8506], ["Sr", 0.6108, 0.25, 0.7983], ["O", 0.2999, 0.4315, 0.8342], ["O", 0.4496, 0.9683, 0.9607], ["O", 0.2979, 0.1952, 0.6845], ["O", 0.1473, 0.7721, 0.609], ["Sr", 0.2701, 0.7993, 0.7767], ["O", 0.294, 0.499, 0.9237], ["B", 0.418, 0.1914, 0.8784], ["O", 0.0473, 0.4333, 0.7013], ["O", 0.7568, 0.7517, 0.7795], ["Sr", 0.8522, 0.334, 0.9443], ["O", 0.1145, 0.5444, 0.7808], ["O", 0.7903, 0.5317, 0.7144], ["O", 0.0717, 0.5285, 0.8498], ["O", 0.8079, 0.6604, 0.6077], ["O", 0.1038, 0.9692, 0.6741], ["O", 0.8261, 0.6914, 0.9629], ["O", 0.5409, 0.7274, 0.8543], ["O", 0.4178, 0.6016, 0.7273], ["Sr", 0.6029, 0.5393, 0.9459], ["Sr", 0.8012, 0.5277, 0.8794], ["Sr", 0.9644, 0.5435, 0.6234], ["Sr", 0.4554, 0.798, 0.9318], ["O", 0.4701, 0.529, 0.6051], ["O", 0.8874, 0.1801, 0.6092], ["O", 0.0729, 0.251, 0.8818], ["O", 0.8738, 0.3682, 0.6652], ["O", 0.0461, 0.9924, 0.9619], ["Sr", 0.7795, 0.8161, 0.8738], ["B", 0.1609, 0.1113, 0.6763], ["B", 0.5942, 0.1188, 0.7449], ["O", 0.3639, 0.2161, 0.6123], ["O", 0.1572, 0.8316, 0.8169], ["O", 0.4648, 0.3738, 0.789], ["O", 0.7395, 0.7121, 0.6494], ["O", 0.0975, 0.203, 0.7889], ["O", 0.6613, 0.3496, 0.962], ["Sr", 0.9708, 0.895, 0.8117], ["O", 0.5256, 0.006, 0.7617], ["Sr", 0.8884, 0.0939, 0.7088], ["O", 0.0619, 0.0212, 0.6098], ["Sr", 0.1949, 0.8301, 0.8672], ["Sr", 0.8311, 0.9333, 0.9412], ["Sr", 0.6923, 0.1654, 0.6322], ["O", 0.3535, 0.2281, 0.9622], ["O", 0.4512, 0.8274, 0.6747], ["O", 0.5212, 0.0721, 0.6722], ["O", 0.3891, 0.5116, 0.6603]]}, "structure_after_r2scan": {"lattice_angstrom": [[9.567, 5.524, 0.0], [-9.567, 5.524, 0.0], [0.0, 0.0, 49.126]], "sites_fractional": [["Ga", 0.0107, 0.5001, 0.563], ["Ga", 0.1629, 0.8275, 0.5727], ["Ga", 0.0119, 0.0066, 0.5746], ["Ga", 0.1684, 0.3511, 0.5674], ["Ga", 0.3177, 0.6453, 0.569], ["Ga", 0.3407, 0.1796, 0.5752], ["Ga", 0.5008, 0.5037, 0.5706], ["Ga", 0.6734, 0.8299, 0.571], ["Ga", 0.4943, 0.9917, 0.5753], ["Ga", 0.6724, 0.3348, 0.5738], ["Ga", 0.835, 0.6708, 0.5699], ["Ga", 0.8372, 0.1626, 0.5732], ["N", 0.1707, 0.671, 0.5552], ["N", 0.3318, 0.0029, 0.561], ["N", 0.1733, 0.1795, 0.5598], ["N", 0.3395, 0.4994, 0.5541], ["N", 0.4962, 0.8228, 0.5612], ["N", 0.5084, 0.338, 0.5591], ["N", 0.6688, 0.6656, 0.5568], ["N", 0.8385, 0.9983, 0.5591], ["N", 0.6659, 0.1618, 0.5606], ["N", 0.8406, 0.5032, 0.5589], ["N", 0.0024, 0.8366, 0.5585], ["N", 0.9934, 0.3266, 0.5555], ["Ga", 0.1689, 0.6698, 0.5163], ["Ga", 0.3336, 0.0012, 0.5203], ["Ga", 0.1681, 0.1676, 0.5194], ["Ga", 0.3348, 0.5002, 0.5161], ["Ga", 0.4999, 0.8326, 0.5196], ["Ga", 0.5004, 0.3333, 0.5194], ["Ga", 0.6663, 0.6664, 0.5178], ["Ga", 0.835, 0.0, 0.5192], ["Ga", 0.6662, 0.1656, 0.5201], ["Ga", 0.8318, 0.5, 0.5181], ["Ga", 0.0008, 0.8347, 0.5189], ["Ga", 0.9983, 0.33, 0.5164], ["N", 0.0, 0.5, 0.5052], ["N", 0.1667, 0.8333, 0.5052], ["N", 0.0, 0.0, 0.5052], ["N", 0.1667, 0.3333, 0.5052], ["N", 0.3333, 0.6667, 0.5052], ["N", 0.3333, 0.1667, 0.5052], ["N", 0.5, 0.5, 0.5052], ["N", 0.6667, 0.8333, 0.5052], ["N", 0.5, 0.0, 0.5052], ["N", 0.6667, 0.3333, 0.5052], ["N", 0.8333, 0.6667, 0.5052], ["N", 0.8333, 0.1667, 0.5052], ["Ga", 0.0, 0.5, 0.4654], ["Ga", 0.1667, 0.8333, 0.4654], ["Ga", 0.0, 0.0, 0.4654], ["Ga", 0.1667, 0.3333, 0.4654], ["Ga", 0.3333, 0.6667, 0.4654], ["Ga", 0.3333, 0.1667, 0.4654], ["Ga", 0.5, 0.5, 0.4654], ["Ga", 0.6667, 0.8333, 0.4654], ["Ga", 0.5, 0.0, 0.4654], ["Ga", 0.6667, 0.3333, 0.4654], ["Ga", 0.8333, 0.6667, 0.4654], ["Ga", 0.8333, 0.1667, 0.4654], ["N", 0.1667, 0.6667, 0.4524], ["N", 0.3333, 1.0, 0.4524], ["N", 0.1667, 0.1667, 0.4524], ["N", 0.3333, 0.5, 0.4524], ["N", 0.5, 0.8333, 0.4524], ["N", 0.5, 0.3333, 0.4524], ["N", 0.6667, 0.6667, 0.4524], ["N", 0.8333, 1.0, 0.4524], ["N", 0.6667, 0.1667, 0.4524], ["N", 0.8333, 0.5, 0.4524], ["N", 0.0, 0.8333, 0.4524], ["N", 1.0, 0.3333, 0.4524], ["Ga", 0.1667, 0.6667, 0.4125], ["Ga", 0.3333, 1.0, 0.4125], ["Ga", 0.1667, 0.1667, 0.4125], ["Ga", 0.3333, 0.5, 0.4125], ["Ga", 0.5, 0.8333, 0.4125], ["Ga", 0.5, 0.3333, 0.4125], ["Ga", 0.6667, 0.6667, 0.4125], ["Ga", 0.8333, 1.0, 0.4125], ["Ga", 0.6667, 0.1667, 0.4125], ["Ga", 0.8333, 0.5, 0.4125], ["Ga", 0.0, 0.8333, 0.4125], ["Ga", 1.0, 0.3333, 0.4125], ["N", 0.0, 0.5, 0.3995], ["N", 0.1667, 0.8333, 0.3995], ["N", 0.0, 0.0, 0.3995], ["N", 0.1667, 0.3333, 0.3995], ["N", 0.3333, 0.6667, 0.3995], ["N", 0.3333, 0.1667, 0.3995], ["N", 0.5, 0.5, 0.3995], ["N", 0.6667, 0.8333, 0.3995], ["N", 0.5, 0.0, 0.3995], ["N", 0.6667, 0.3333, 0.3995], ["N", 0.8333, 0.6667, 0.3995], ["N", 0.8333, 0.1667, 0.3995], ["Ga", 0.0, 0.5, 0.3597], ["Ga", 0.1667, 0.8333, 0.3597], ["Ga", 0.0, 0.0, 0.3597], ["Ga", 0.1667, 0.3333, 0.3597], ["Ga", 0.3333, 0.6667, 0.3597], ["Ga", 0.3333, 0.1667, 0.3597], ["Ga", 0.5, 0.5, 0.3597], ["Ga", 0.6667, 0.8333, 0.3597], ["Ga", 0.5, 0.0, 0.3597], ["Ga", 0.6667, 0.3333, 0.3597], ["Ga", 0.8333, 0.6667, 0.3597], ["Ga", 0.8333, 0.1667, 0.3597], ["N", 0.1667, 0.6667, 0.3466], ["N", 0.3333, 1.0, 0.3466], ["N", 0.1667, 0.1667, 0.3466], ["N", 0.3333, 0.5, 0.3466], ["N", 0.5, 0.8333, 0.3466], ["N", 0.5, 0.3333, 0.3466], ["N", 0.6667, 0.6667, 0.3466], ["N", 0.8333, 1.0, 0.3466], ["N", 0.6667, 0.1667, 0.3466], ["N", 0.8333, 0.5, 0.3466], ["N", 0.0, 0.8333, 0.3466], ["N", 1.0, 0.3333, 0.3466], ["H", 0.3333, 1.0, 0.3259], ["H", 0.1667, 0.1667, 0.3259], ["H", 0.3333, 0.5, 0.3259], ["H", 0.5, 0.8333, 0.3259], ["H", 0.6667, 0.6667, 0.3259], ["H", 0.6667, 0.1667, 0.3259], ["H", 0.8333, 0.5, 0.3259], ["H", 0.0, 0.8333, 0.3259], ["H", 1.0, 0.3333, 0.3259], ["Ga", 0.0077, 0.5124, 0.9991], ["Ga", 0.1693, 0.8335, 0.0082], ["Ga", 0.9998, 0.0004, 0.9965], ["Ga", 0.1626, 0.3339, 0.0007], ["Ga", 0.3343, 0.6639, 0.0017], ["Ga", 0.3272, 0.1664, 0.9978], ["Ga", 0.4972, 0.4972, 0.0097], ["Ga", 0.6618, 0.8289, 0.9969], ["Ga", 0.494, 0.9947, 0.9973], ["Ga", 0.6612, 0.3337, 0.9987], ["Ga", 0.8324, 0.6619, 0.9984], ["Ga", 0.8298, 0.168, 0.998], ["N", 0.1734, 0.6692, 0.0153], ["N", 0.3337, 0.0041, 0.0133], ["N", 0.162, 0.1667, 0.0125], ["N", 0.3299, 0.4967, 0.0152], ["N", 0.4996, 0.8321, 0.0126], ["N", 0.4946, 0.3287, 0.014], ["N", 0.6667, 0.6661, 0.013], ["N", 0.8305, 0.9974, 0.011], ["N", 0.6599, 0.1642, 0.0117], ["N", 0.8325, 0.4977, 0.0129], ["N", 0.9992, 0.8323, 0.0125], ["N", 0.9981, 0.3378, 0.0124], ["Ga", 0.1669, 0.6649, 0.0544], ["Ga", 0.3363, 0.003, 0.0531], ["Ga", 0.1657, 0.1662, 0.052], ["Ga", 0.3306, 0.4991, 0.0546], ["Ga", 0.5012, 0.8345, 0.0521], ["Ga", 0.4997, 0.3299, 0.0537], ["Ga", 0.6696, 0.6701, 0.0532], ["Ga", 0.8332, 0.0001, 0.0511], ["Ga", 0.6661, 0.1661, 0.0515], ["Ga", 0.8331, 0.4993, 0.0521], ["Ga", 0.9978, 0.8339, 0.0529], ["Ga", 0.9986, 0.3334, 0.052], ["N", 0.0, 0.5, 0.0659], ["N", 0.1667, 0.8333, 0.0659], ["N", 0.0, 0.0, 0.0659], ["N", 0.1667, 0.3333, 0.0659], ["N", 0.3333, 0.6667, 0.0659], ["N", 0.3333, 0.1667, 0.0659], ["N", 0.5, 0.5, 0.0659], ["N", 0.6667, 0.8333, 0.0659], ["N", 0.5, 0.0, 0.0659], ["N", 0.6667, 0.3333, 0.0659], ["N", 0.8333, 0.6667, 0.0659], ["N", 0.8333, 0.1667, 0.0659], ["Ga", 0.0, 0.5, 0.1057], ["Ga", 0.1667, 0.8333, 0.1057], ["Ga", 0.0, 0.0, 0.1057], ["Ga", 0.1667, 0.3333, 0.1057], ["Ga", 0.3333, 0.6667, 0.1057], ["Ga", 0.3333, 0.1667, 0.1057], ["Ga", 0.5, 0.5, 0.1057], ["Ga", 0.6667, 0.8333, 0.1057], ["Ga", 0.5, 0.0, 0.1057], ["Ga", 0.6667, 0.3333, 0.1057], ["Ga", 0.8333, 0.6667, 0.1057], ["Ga", 0.8333, 0.1667, 0.1057], ["N", 0.1667, 0.6667, 0.1188], ["N", 0.3333, 1.0, 0.1188], ["N", 0.1667, 0.1667, 0.1188], ["N", 0.3333, 0.5, 0.1188], ["N", 0.5, 0.8333, 0.1188], ["N", 0.5, 0.3333, 0.1188], ["N", 0.6667, 0.6667, 0.1188], ["N", 0.8333, 1.0, 0.1188], ["N", 0.6667, 0.1667, 0.1188], ["N", 0.8333, 0.5, 0.1188], ["N", 0.0, 0.8333, 0.1188], ["N", 1.0, 0.3333, 0.1188], ["Ga", 0.1667, 0.6667, 0.1586], ["Ga", 0.3333, 1.0, 0.1586], ["Ga", 0.1667, 0.1667, 0.1586], ["Ga", 0.3333, 0.5, 0.1586], ["Ga", 0.5, 0.8333, 0.1586], ["Ga", 0.5, 0.3333, 0.1586], ["Ga", 0.6667, 0.6667, 0.1586], ["Ga", 0.8333, 1.0, 0.1586], ["Ga", 0.6667, 0.1667, 0.1586], ["Ga", 0.8333, 0.5, 0.1586], ["Ga", 0.0, 0.8333, 0.1586], ["Ga", 1.0, 0.3333, 0.1586], ["N", 0.0, 0.5, 0.1716], ["N", 0.1667, 0.8333, 0.1716], ["N", 0.0, 0.0, 0.1716], ["N", 0.1667, 0.3333, 0.1716], ["N", 0.3333, 0.6667, 0.1716], ["N", 0.3333, 0.1667, 0.1716], ["N", 0.5, 0.5, 0.1716], ["N", 0.6667, 0.8333, 0.1716], ["N", 0.5, 0.0, 0.1716], ["N", 0.6667, 0.3333, 0.1716], ["N", 0.8333, 0.6667, 0.1716], ["N", 0.8333, 0.1667, 0.1716], ["Ga", 0.0, 0.5, 0.2115], ["Ga", 0.1667, 0.8333, 0.2115], ["Ga", 0.0, 0.0, 0.2115], ["Ga", 0.1667, 0.3333, 0.2115], ["Ga", 0.3333, 0.6667, 0.2115], ["Ga", 0.3333, 0.1667, 0.2115], ["Ga", 0.5, 0.5, 0.2115], ["Ga", 0.6667, 0.8333, 0.2115], ["Ga", 0.5, 0.0, 0.2115], ["Ga", 0.6667, 0.3333, 0.2115], ["Ga", 0.8333, 0.6667, 0.2115], ["Ga", 0.8333, 0.1667, 0.2115], ["N", 0.1667, 0.6667, 0.2245], ["N", 0.3333, 1.0, 0.2245], ["N", 0.1667, 0.1667, 0.2245], ["N", 0.3333, 0.5, 0.2245], ["N", 0.5, 0.8333, 0.2245], ["N", 0.5, 0.3333, 0.2245], ["N", 0.6667, 0.6667, 0.2245], ["N", 0.8333, 1.0, 0.2245], ["N", 0.6667, 0.1667, 0.2245], ["N", 0.8333, 0.5, 0.2245], ["N", 0.0, 0.8333, 0.2245], ["N", 1.0, 0.3333, 0.2245], ["H", 0.3333, 1.0, 0.2453], ["H", 0.1667, 0.1667, 0.2453], ["H", 0.3333, 0.5, 0.2453], ["H", 0.5, 0.8333, 0.2453], ["H", 0.6667, 0.6667, 0.2453], ["H", 0.6667, 0.1667, 0.2453], ["H", 0.8333, 0.5, 0.2453], ["H", 0.0, 0.8333, 0.2453], ["H", 1.0, 0.3333, 0.2453], ["O", 0.9869, 0.0483, 0.8983], ["O", 0.393, 0.7625, 0.8808], ["B", 0.0305, 0.1383, 0.876], ["O", 0.829, 0.1793, 0.9614], ["O", 0.105, 0.2639, 0.7453], ["Sr", 0.3141, 0.0452, 0.724], ["O", 0.185, 0.3683, 0.9634], ["Sr", 0.6313, 0.8393, 0.7563], ["Sr", 0.9799, 0.4198, 0.7521], ["O", 0.4326, 0.0757, 0.8822], ["O", 0.1082, 0.049, 0.7508], ["O", 0.1695, 0.7955, 0.7325], ["O", 0.4643, 0.7198, 0.7891], ["O", 0.7032, 0.8151, 0.609], ["B", 0.7484, 0.7294, 0.6211], ["O", 0.635, 0.9191, 0.8932], ["O", 0.7055, 0.3611, 0.6106], ["O", 0.7223, 0.0345, 0.6761], ["O", 0.7408, 0.1413, 0.7401], ["Sr", 0.72, 0.2843, 0.6991], ["Sr", 0.0477, 0.7878, 0.9436], ["O", 0.8182, 0.3122, 0.8264], ["Sr", 0.6882, 0.1666, 0.8656], ["O", 0.8112, 0.8272, 0.7163], ["O", 0.331, 0.619, 0.9656], ["Sr", 0.2654, 0.7032, 0.7023], ["B", 0.5351, 0.8191, 0.8757], ["O", 0.5715, 0.2167, 0.7418], ["Sr", 0.0546, 0.3302, 0.8294], ["Sr", 0.3384, 0.6663, 0.8314], ["O", 0.6589, 0.6069, 0.8981], ["Sr", 0.4198, 0.4716, 0.8797], ["Sr", 0.0897, 0.4909, 0.8948], ["O", 0.8523, 0.7075, 0.8397], ["O", 0.1833, 0.4952, 0.5962], ["B", 0.5772, 0.9741, 0.6786], ["O", 0.081, 0.1689, 0.673], ["Sr", 0.9218, 0.7266, 0.6841], ["O", 0.0456, 0.5804, 0.9646], ["O", 0.0372, 0.6933, 0.9005], ["Sr", 0.5943, 0.676, 0.6911], ["Sr", 0.9472, 0.7842, 0.7507], ["Sr", 0.4898, 0.1563, 0.9348], ["O", 0.0723, 0.62, 0.6695], ["O", 0.6374, 0.7978, 0.9602], ["Sr", 0.183, 0.2023, 0.9296], ["Sr", 0.2537, 0.381, 0.7022], ["O", 0.5121, 0.291, 0.8575], ["B", 0.2726, 0.4955, 0.9513], ["B", 0.0073, 0.4809, 0.6785], ["O", 0.3867, 0.2511, 0.8997], ["O", 0.4843, 0.9675, 0.6123], ["Sr", 0.3429, 0.2546, 0.8205], ["Sr", 0.6311, 0.6448, 0.8141], ["Sr", 0.976, 0.592, 0.8145], ["Sr", 0.2624, 0.9838, 0.6326], ["O", 0.8357, 0.5114, 0.769], ["Sr", 0.5575, 0.4284, 0.6361], ["Sr", 0.4488, 0.7132, 0.6306], ["Sr", 0.322, 0.4763, 0.7756], ["Sr", 0.8894, 0.0086, 0.6408], ["B", 0.1173, 0.1681, 0.7623], ["Sr", 0.2195, 0.325, 0.629], ["Sr", 0.6232, 0.4781, 0.7443], ["O", 0.8231, 0.3399, 0.8968], ["O", 0.9929, 0.082, 0.8499], ["Sr", 0.6656, 0.304, 0.7925], ["O", 0.3336, 0.4524, 0.8322], ["O", 0.4497, 0.9603, 0.9615], ["O", 0.2967, 0.1917, 0.6882], ["O", 0.141, 0.7706, 0.6079], ["Sr", 0.2868, 0.7972, 0.7763], ["O", 0.31, 0.5009, 0.9245], ["B", 0.4412, 0.2046, 0.8794], ["O", 0.0542, 0.4506, 0.7025], ["O", 0.7985, 0.8089, 0.7823], ["Sr", 0.8532, 0.3897, 0.9435], ["O", 0.142, 0.5388, 0.787], ["O", 0.7377, 0.5103, 0.7015], ["O", 0.1091, 0.5698, 0.851], ["O", 0.8046, 0.6598, 0.6078], ["O", 0.1114, 0.9673, 0.6739], ["O", 0.8283, 0.6654, 0.962], ["O", 0.5763, 0.7694, 0.8538], ["O", 0.4427, 0.5702, 0.73], ["Sr", 0.6088, 0.562, 0.944], ["Sr", 0.8099, 0.5343, 0.8767], ["Sr", 0.9639, 0.5435, 0.6236], ["Sr", 0.4514, 0.7938, 0.9317], ["O", 0.4708, 0.5283, 0.6061], ["O", 0.8739, 0.1738, 0.6095], ["O", 0.1083, 0.2812, 0.88], ["O", 0.8988, 0.3811, 0.6633], ["O", 0.0106, 0.9963, 0.9597], ["Sr", 0.8034, 0.833, 0.8749], ["B", 0.1636, 0.1074, 0.6784], ["B", 0.6022, 0.1081, 0.7442], ["O", 0.363, 0.2171, 0.6124], ["O", 0.1741, 0.8507, 0.8142], ["O", 0.514, 0.4061, 0.7895], ["O", 0.7423, 0.7221, 0.649], ["O", 0.1405, 0.1965, 0.7899], ["O", 0.6422, 0.3533, 0.9624], ["Sr", 0.9973, 0.9339, 0.8125], ["O", 0.4962, 0.9769, 0.7505], ["Sr", 0.9087, 0.0743, 0.7141], ["O", 0.0582, 0.0229, 0.6103], ["Sr", 0.2045, 0.8275, 0.8662], ["Sr", 0.8186, 0.9955, 0.9364], ["Sr", 0.6845, 0.163, 0.6337], ["O", 0.3269, 0.1725, 0.9616], ["O", 0.4924, 0.8294, 0.6779], ["O", 0.5211, 0.0618, 0.6792], ["O", 0.3806, 0.5084, 0.6615]]}, "definitions": "The barrier for holes is the channel's valence edge less the insulator's, and that for electrons is the insulator's conduction edge less the channel's. By our own rule, the glass's valence edge passes over one filled level for every 20 anions, which in oxides usually puts it 0.2 to 0.7 eV under the highest, and with nitrogen can put it further. Its conduction edge passes over up to as many empty levels that are spread over fewer than ten atoms.", "run_times": ["r²SCAN and HSE06 on the channel's crystal (4 atoms): 11 s on 16 vCPUs (Intel Xeon).", "melt, quench and vibrations of the glass with PET-MAD, 6 runs (105 atoms): 1,417 to 2,398 s each on 4 vCPUs (AMD EPYC).", "r²SCAN relaxation of the glass in the DFT code, 6 runs (105 atoms): 126 to 584 s each on 16 vCPUs (AMD EPYC, Intel Xeon).", "levels of the glass in the DFT code, once with HSE06 and twice with dielectric-dependent PBE0, 6 runs (105 atoms): 237 to 381 s each on 16 vCPUs (AMD EPYC, Intel Xeon).", "melt and quench of the insulator on the channel with PET-MAD, 10 runs (282 atoms): 996 to 1,590 s each on 16 vCPUs (AMD EPYC).", "r²SCAN relaxation of the stack in the DFT code, 10 runs (372 atoms): 498 to 1,105 s each on 16 vCPUs (AMD EPYC, Intel Xeon)."]}